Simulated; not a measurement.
{"formula": "Ba3LaInW2O12", "space_group": "R3m", "property": "effective masses", "method": {"name": "r²SCAN without spin–orbit coupling or phonons, as the bare bands' conductivity masses, averaged over each edge's carriers at 300 K", "program": "The DFT code and BoltzTraP2 26.3.1", "known_error": "We have no test on bands as narrow as its holes', whose masses depend strongly on the functional, and whose real carriers often hop as small polarons, while in our tests the electrons' masses of 12 semiconductors were 8% off HSE06's."}, "notes": ["A carrier's mass is the harmonic mean over directions.", "The distance to the next band is the least at one k-point, among the states within 0.1 eV of the edge.", "Spin–orbit coupling on its heavy atoms can change the masses markedly.", "Values are capped at 50 mₑ. A heavier mass is only rough, and the interpolation's noise can make it far too light.", "Coordinates of k are in the reciprocal axes of the conventional cell.", "The remaining notes are on the crystal's structure and ground state.", "In a wide-gap oxide of Ti, V, Nb, Ta, Mo or W, the gap in r²SCAN is typically 0 to 15% below the measured edge of absorption, by our tests."], "caution": "Some of these results are doubtful; see the notes after them.", "values": {"electron_mass_mₑ": 2.5, "electron_masses_by_direction_mₑ": {"in the ab plane": 1.7, "along c": "over 50"}, "electron_density_of_states_mass_mₑ": 9.5, "effective_density_of_conduction_states_at_300_K_per_cm3": 7.4e+20, "conduction_bottom_at": "near k = (0.45, 0, 1.21)", "distance_to_the_next_conduction_band_eV": 0.0, "hole_mass_mₑ": 3.8, "hole_masses_by_direction_mₑ": {"in the ab plane": 3.7, "along c": 3.9}, "hole_density_of_states_mass_mₑ": 11, "effective_density_of_valence_states_at_300_K_per_cm3": 8.7e+20, "valence_top_at": "near k = (0.19, 0, 1.19)", "distance_to_the_next_valence_band_eV": 0.0}, "structure": {"cell": {"a": 5.733, "c": 27.614}, "sites": [["Ba", "3a", 0, 0, 0], ["Ba", "3a", 0, 0, 0.158], ["Ba", "3a", 0, 0, 0.5793], ["La", "3a", 0, 0, 0.4293], ["In", "3a", 0, 0, 0.2892], ["W", "3a", 0, 0, 0.7119], ["W", "3a", 0, 0, 0.8657], ["O", "9b", 0.1577, 0.8423, 0.9093], ["O", "9b", 0.161, 0.839, 0.7457], ["O", "9b", 0.1711, 0.8289, 0.4969], ["O", "9b", 0.1738, 0.8262, 0.3343]], "relaxed_in": "r²SCAN", "starting_structure": "a calculated one from the Materials Project"}, "ground_state": {"method": "r²SCAN", "program": "dft", "energy_above_hull_meV_per_atom": 50, "magnetic_order": "none"}, "notes_on_the_results": {"notes": ["Electrons, whose edge lies at a point near k = (0.45, 0, 1.21): 1.68 mₑ in the ab plane and 53 along c, with a harmonic mean of 2.48. Their density-of-states mass, with all bands and valleys, is 9.55 mₑ. At the edge's own wavevector, the next band lies 0.19 eV higher. Among the states within 0.1 eV of the edge, that vertical distance falls to zero.", "HSE06 puts the conduction bottom at zone-boundary point k = (0, 0.5, 1), so the electrons' masses may differ from these."]}, "run_times": {"this_property": ["r²SCAN single point with band energies, 2 runs (19 atoms, 32 k-points): 11 s (bands at 2 k-points) and 26 s (bands at 28 k-points) on 4 vCPUs (AMD EPYC).", "r²SCAN single point with band energies, 4 runs (19 atoms, 32 k-points): from 26 s (bands at 172 k-points) to 44 s (bands at 320 k-points) on 16 vCPUs (AMD EPYC), summing to 2.4 min.", "BoltzTraP2, band interpolation and Boltzmann transport (19 atoms, 15 bands, 427 irreducible k-points): 9 s on 4 vCPUs (AMD EPYC).", "Together these used 41 vCPU-minutes."]}}